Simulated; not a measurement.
{"formula": "Y3Ni2PdIn3", "space_group": "P-62m", "property": "relaxed structure and formation energy", "method": {"name": "r²SCAN", "program": "dft", "known_error": "On alloys and other crystals with few anions or none in our tests, it missed measured formation enthalpies by 0.05 eV per atom and volumes by 1.5% on average. Its competing phases and elements may have used any of our builds. Put on one zero, their energies agreed within 0.13 meV per atom in nine of ten, but about one magnetic run in fifty ended in another state."}, "notes": ["A learned potential took the relaxation's first steps, and DFT finished it. No distortion of lower symmetry was looked for, except any that an order of spins or orbitals brings, so the crystal may be unstable against one.", "The hull is built from a list of measured and predicted phases of these elements, in the same method. Most of those were relaxed by a learned potential and then loosely by DFT, which in a few left the potential's cell as it was.", "In our tests the cohesive energies of 22 transition metals missed by 0.4 eV per atom on average, and a compound carries its elements' errors in proportion.", "The states at the Fermi level are averaged over about 0.1 eV.", "Our list of phases has no other structure of this formula, so none was compared."], "structure": {"cell": {"a": 7.505, "c": 3.819}, "sites": [["Y", "3f", 0.4098, 0, 0], ["Ni", "2d", "1/3", "2/3", 0.5], ["Pd", "1a", 0, 0, 0], ["In", "3g", 0.7348, 0, 0.5]], "relaxed_in": "r²SCAN", "before_relaxation": {"source": "a calculated one from the Open Quantum Materials Database", "space_group": "P-62m", "cell": {"a": 7.524, "c": 3.847}, "sites": [["Y", "3f", 0.4097, 0, 0], ["Ni", "2d", "1/3", "2/3", 0.5], ["Pd", "1a", 0, 0, 0], ["In", "3g", 0.7337, 0, 0.5]]}}, "values": {"formation_energy_eV_per_atom": -0.647, "energy_above_hull_meV_per_atom": 26, "cohesive_energy_eV_per_atom": 4.31, "band_gap_eV": 0.0, "states_at_fermi_level_per_eV_per_atom": 0.8, "unenhanced_sommerfeld_coefficient_mJ_per_K2_per_mol_of_atoms": 1.89, "density_g_per_cm3": 7.44, "volume_Å3_per_atom": 20.7, "magnetic_order": "none", "dimensions_of_bonding": 3, "is_polar": false, "nearest_neighbours_Å": {"Pd–In": 2.76, "Ni–In": 2.79, "Y–Ni": 2.97}, "neighbours": {"Y": "4 Ni at 2.97 Å, 1 Pd at 3.08 Å and 6 In (2 at 3.10 and 4 at 3.31 Å)", "Ni": "3 In at 2.79 Å and 6 Y at 2.97 Å", "Pd": "6 In at 2.76 Å and 3 Y at 3.08 Å", "In": "2 Pd at 2.76 Å, 2 Ni at 2.79 Å and 6 Y (2 at 3.10 and 4 at 3.31 Å)"}, "shortest_distances_of_other_pairs_Å": {"In–In": 3.45, "Y–Y": 3.82, "Ni–Ni": 3.82, "Pd–Pd": 3.82}, "lowest_mixture_of_other_formulas": [{"formula": "Y3NiPd2In3", "space_group": "P-62m", "share_of_atoms": 0.5, "formation_energy_eV_per_atom": -0.797, "structure_is_by_analogy": true}, {"formula": "Y3Ni2In4", "space_group": "P-6", "share_of_atoms": 0.25, "formation_energy_eV_per_atom": -0.593, "structure_is_by_analogy": true}, {"formula": "Y2Ni2In", "space_group": "Cmmm", "share_of_atoms": 0.139, "formation_energy_eV_per_atom": -0.537, "structure_is_from": "the Materials Project"}, {"formula": "YNi2In", "space_group": "Pmma", "share_of_atoms": 0.111, "formation_energy_eV_per_atom": -0.466, "structure_is_by_analogy": true}], "energy_above_that_mixture_meV_per_atom": 26}, "notes_on_the_results": {"notes": ["The formation energy is relative to hcp Y (ferromagnetic in r²SCAN, unlike the real metal; the moments lower that metal by about 40 meV per Y atom), ferromagnetic fcc Ni, fcc Pd (ferromagnetic in r²SCAN, unlike the real metal; the moments lower that metal by about 10 meV per Pd atom) and tetragonal In.", "No lower state came from starting with parallel or opposed spins."]}, "run_times": {"relaxation_and_ground_state": ["The learned potential PET-OMat, first guess at the structure, which DFT may not use (9 atoms): 11 s on 4 vCPUs (AMD EPYC).", "r²SCAN single point, 14 runs: from 8 s (9 atoms, 324 k-points, light settings) to 47 s (18 atoms, 5×5×5 k-mesh, spin-polarised, light settings) on 4 vCPUs (AMD EPYC), summing to 5.4 min.", "r²SCAN single point, 6 runs (spin-polarised, light settings): from 12 s (18 atoms, 5×5×5 k-mesh) to 40 s (18 atoms, 162 k-points) on 16 vCPUs (AMD EPYC), summing to 2.7 min.", "r²SCAN relaxation (9 atoms, 250 k-points, 7 steps): 46 s on 4 vCPUs (AMD EPYC).", "r²SCAN relaxation (9 atoms, 637 k-points, 6 steps): 17 s on 16 vCPUs (AMD EPYC).", "r²SCAN single point with band energies (9 atoms, 270 k-points, bands at 128 k-points): 17 s on 16 vCPUs (AMD EPYC).", "Together these used 78 vCPU-minutes."]}}